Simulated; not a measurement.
{"formula": "BaGe(PO4)2", "space_group": "C2/m", "property": "point defect", "of": {"defect": "interstitial O"}, "method": {"name": "DD-RSH-CAM supercell at one k-point, with the atoms held where r²SCAN left them after a search in PBEsol, and corrected for its size", "program": "VASP 6.6.1, with our DFT code for the band gap and the permittivities, and pydefect 0.10.1 for the correction", "known_error": "This sort of defect wasn't checked systematically, but donors' levels deeper than 0.1 eV were 0.4 eV from measured ones on average, and anion vacancies' 0.2 eV."}, "notes": ["Charges from +2 to −2 were calculated, in a supercell of 96 atoms whose images lie 10.6 Å apart. There, at one mean-value k-point, away from Γ, VASP relaxed 18 defect structures with PBEsol, and then, with r²SCAN, the best at each charge that the defect held. A relaxation stops, often at its first step in the second functional, once it is predicted to gain under 4 meV more in the first or 8 meV in the second, and that gain is counted. One that runs out of steps may have up to 50 meV left. The size correction (after Kumagai and Oba) uses a static permittivity of 7.1 to 10.5 by axis.", "Each charge's spin was chosen at a k-point that splits degenerate levels, and in PBEsol unless another came close there, so a higher one may be the true one. Only its likeliest places were calculated, so a lower one may have been missed. Only the nearest neighbours are listed, so longer bonds may be left out.", "In our tests on nine oxides of Zn, Cd or main-group metals, DD-RSH-CAM's gap was always wider than the measured one, by 0.7 eV on average. So this gap may be too wide, and levels may lie nearer one edge or both than is given.", "The remaining notes are on the crystal's structure and ground state.", "The gap in r²SCAN is typically 20 to 30% too narrow, by our tests."], "caution": "Some of these results are doubtful; see the notes after them.", "structure": {"cell": {"a": 7.978, "b": 5.091, "c": 7.735, "beta": 95.07}, "sites": [["Ba", "2a", 0, 0, 0], ["Ge", "2c", 0, 0, 0.5], ["P", "4i", 0.3694, 0, 0.696], ["O", "4i", 0.2291, 0, 0.5493], ["O", "4i", 0.3174, 0, 0.8794], ["O", "8j", 0.0189, 0.253, 0.3244]], "relaxed_in": "r²SCAN", "starting_structure": "a measured one from the Crystallography Open Database"}, "values": {"host_band_gap_eV": 9.09, "stable_charges": [1, 0, -2], "transition_levels": [{"charges": "+1/0", "above_valence_band_eV": 3.19, "below_conduction_band_eV": 5.9}, {"charges": "0/-2", "above_valence_band_eV": 5.13, "below_conduction_band_eV": 3.96}]}, "ground_state": {"method": "r²SCAN", "program": "our DFT code", "energy_above_hull_meV_per_atom": 0, "magnetic_order": "none"}, "notes_on_the_results": {"notes": ["VASP then ran DD-RSH-CAM on five of the defect's structures and on the perfect cell, with the atoms held. Those are the states that were stable in r²SCAN or might become so, and the hybrid hasn't tested any other charge. The valence-band top is the perfect cell's highest level, moved by r²SCAN's step from its k-point to the true top, and the gap of 9.1 eV is DD-RSH-CAM's by our DFT code. DD-RSH-CAM's share of exact exchange falls from 100% at short range to 35% at long range, which is the inverse of the crystal's electronic permittivity, and is half way between at 0.3 Å.", "As the Fermi level rises through the gap, the defect's charge goes from +1 to 0, then −2. (+1/0) lies 3.19 eV above the valence-band top and 5.90 eV below the conduction-band bottom. (0/−2) lies 5.13 eV above the valence-band top and 3.96 eV below the conduction-band bottom. It takes more than one electron at once (negative U), and there the charge −1 lies 0.22 eV higher.", "Counting from the valence-band top, the study from r²SCAN's energies, in HSE06's gap of 6.5 eV, has (+1/0) at 1.47 eV; (0/−2) at 3.37 eV. That puts (+1/0) 5.07 eV and (0/−2) 3.17 eV below HSE06's conduction-band bottom.", "At a charge of −2, it has 1 P at 1.51 Å, and one P atom has moved 0.9 Å towards it. At a charge of 0, it has 1 O at 1.51 Å. At a charge of +1, with one unpaired electron and 76% of the atoms' spin on one O, it has 1 O at 1.35 Å.", "At a charge of +1, DD-RSH-CAM leaves a force of 2.4 eV/Å, net of any in the perfect cell, on an atom, so that state might gain up to some tenths of an eV by relaxing."]}, "run_times": {"this_property": ["Our DFT code, r²SCAN DFPT permittivity and Born charges with their ground state (12 atoms, 64 k-points, further k-points of its own for the field's response): 10 s on 16 vCPUs (AMD EPYC).", "Our DFT code, RPA@r²SCAN dielectric matrix at one q-point with its ground state (12 atoms, 3 k-points, 653 empty bands, 150 eV screening cutoff): 10 s on 16 vCPUs (AMD EPYC).", "Our DFT code, DD-RSH-CAM single point (12 atoms, 36 k-points): 26 s on 16 vCPUs (AMD EPYC).", "Our DFT code, DD-RSH-CAM's screened stand-in single point with band energies (12 atoms, 36 k-points, bands at 2 k-points): 43 s on 16 vCPUs (AMD EPYC).", "Our DFT code, r²SCAN single point (12 atoms, 64 k-points): 8 s on 4 vCPUs (AMD EPYC).", "Our DFT code, HSE06 single point with band energies (12 atoms, 36 k-points, bands at 2 k-points): 40 s on 16 vCPUs (AMD EPYC).", "Our DFT code, r²SCAN single point with band energies (12 atoms, 147 k-points, bands at 4 k-points): 11 s on 4 vCPUs (AMD EPYC).", "Our DFT code, r²SCAN DFPT Γ-point phonons, permittivity and Born charges with their ground state (12 atoms, 64 k-points, further k-points of its own for the field's response): 19 s on 16 vCPUs (AMD EPYC).", "pydefect, finite-size charge corrections, 19 runs: 2 to 3 s each on 4 vCPUs, summing to 48 s.", "Its runs, timed or not, include those on the perfect crystal, and the semilocal search for the defect's structures."]}}